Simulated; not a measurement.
{"formula": "Zr6Co16Ge7", "space_group": "Fm-3m", "property": "vacancy", "of": {"defect": "Zr vacancy", "charge": 0}, "method": {"name": "r²SCAN supercell, relaxed in a fixed cell", "program": "dft", "known_error": "In 25 pure metals the vacancy's energy was 0.3 eV from the measured one on average and up to 1.1 eV off; no alloy or metallic compound was checked, and of magnetic compounds only two oxides, whose O vacancies were 0.3 and 0.9 eV too high."}, "notes": ["It is in an antiferromagnetic supercell of 58 atoms that repeats every 8.2 Å.", "In the compound the chemical potential of Zr is at most its element's, and wherever it is lower, the vacancy costs less by as much.", "The remaining notes are on the crystal's structure and ground state.", "r²SCAN puts the magnetic metals Cr, Fe and Co too low in energy beside many of their compounds, so one that has been made can seem unstable, most of all where that element is among its competing phases.", "r²SCAN can give a metal moments that are too large, or that the real one lacks, and can choose the wrong order."], "structure": {"cell": {"a": 11.574}, "sites": [["Zr", "24e", 0.2907, 0, 0], ["Co", "32f", 0.1206, 0.1206, 0.1206], ["Co", "32f", 0.3258, 0.3258, 0.3258], ["Ge", "4a", 0, 0, 0], ["Ge", "24d", 0, 0.25, 0.25]], "relaxed_in": "r²SCAN", "starting_structure": "a calculated one from the Materials Project"}, "values": {"formation_energy_with_its_atom_put_in_its_element_eV": 4.4, "the_same_with_no_atom_moved_eV": 4.49, "element_as": "ω-Zr (space group P6/mmm, lower in r²SCAN than its usual form)", "change_of_net_moment_muB": 0.0}, "ground_state": {"method": "r²SCAN", "program": "dft", "energy_above_hull_meV_per_atom": 37, "magnetic_order": "antiferromagnetic"}, "notes_on_the_results": {"notes": ["Relaxing moves the nearest atoms: 8 Co by 0.02 Å outwards; 4 Ge by 0.08 Å inwards.", "A learned potential (PET-OMat) gave DFT its first guess, and found no other low minimum by pushing the atoms around this vacancy."]}, "run_times": {"this_property": ["The learned potential PET-OMat, relaxations of a supercell with a vacancy (57 atoms, 1 defect position): 35 s on 16 vCPUs (AMD EPYC).", "r²SCAN relaxation in a fixed cell, 2 runs (25 k-points, spin-polarised): 1.9 min (58 atoms, 4 steps) and 7.0 min (57 atoms, 7 steps) on 16 vCPUs (Intel Xeon).", "r²SCAN single point, 3 runs (spin-polarised): from 2.2 min (57 atoms, 25 k-points) to 23 min (57 atoms, 196 k-points) on 16 vCPUs (Intel Xeon), summing to 35 min.", "r²SCAN single point (29 atoms, 50 k-points, spin-polarised): 2.0 min on 4 vCPUs (Intel Xeon).", "Together these used 12 vCPU-hours.", "Its runs, timed or not, include those on the perfect crystal, but not any shared ones behind its element's energy."]}}